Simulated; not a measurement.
{"formula": "NbS2I2", "space_group": "C2/m", "property": "Bader charges", "method": {"name": "r²SCAN+rVV10, with Bader's analysis of the density", "program": "our DFT code", "known_error": "In our tests on over 100 crystals, our DFT code's and VASP's mean charges of an element differed by 0.01 e in the median, and by about 0.3 e at most, in perchlorates, where our DFT code's match a calculation with all the electrons."}, "notes": ["A Bader charge is not an oxidation state: in a salt it's usually smaller, and in an alloy it also counts how the atoms share the space.", "Our own script averages the atoms' charges, and gives any maximum of the density on a bond between two like atoms of a non-metal or metalloid to those atoms.", "The values leave out spin–orbit coupling.", "The remaining notes are on the crystal's structure and ground state.", "The gap in r²SCAN+rVV10 is typically 20 to 30% too narrow, by our tests."], "values": {"mean_charges_e": {"Nb": 1.61, "S": -0.37, "I": -0.44}, "mean_basin_volumes_Å3": {"Nb": 13.2, "S": 24.4, "I": 40.3}}, "structure": {"cell": {"a": 7.127, "b": 11.694, "c": 7.342, "beta": 108.71}, "sites": [["Nb", "4g", 0, 0.1216, 0], ["S", "4i", 0.1228, 0, 0.2932], ["S", "4i", 0.299, 0, 0.1261], ["I", "8j", 0.2422, 0.1979, 0.7618]], "relaxed_in": "r²SCAN+rVV10", "starting_structure": "a calculated one, made by putting other elements into a structure from the Materials Project or the Crystallography Open Database and relaxing it with the learned potential PET-OMat"}, "ground_state": {"method": "r²SCAN+rVV10", "program": "our DFT code", "energy_above_hull_meV_per_atom": 0, "magnetic_order": "none"}, "run_times": {"this_property": ["Our DFT code, r²SCAN+rVV10 single point with Bader charges (10 atoms, 160 k-points): 14 s on 16 vCPUs (Intel Xeon)."]}}